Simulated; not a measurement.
{"formula": "C13H15NO4S", "space_group": "P2_1", "property": "relaxed structure and formation energy", "method": {"name": "r²SCAN+rVV10", "program": "dft", "known_error": "On molecular and organic crystals with hydrogen in our tests, none with a Hubbard U, it put 14 formation energies 0.1 eV per atom below their measured enthalpies, and made volumes 5% too small, on average. Its competing phases and elements may have used any of our builds. Put on one zero, their energies agreed within 0.13 meV per atom in nine of ten, but about one magnetic run in fifty ended in another state."}, "notes": ["The hull is built from a list of measured and predicted phases of these elements, in the same method. Most of those were relaxed by a learned potential and then loosely by DFT, which in a few left the potential's cell as it was.", "The formation energy leaves out zero-point energy, which matters with so much hydrogen, and in our tests those of compounds rich in N–H bonds lay 0.06 to 0.19 eV per atom below their measured enthalpies.", "The cohesive energy is relative to free atoms, and not to free molecules.", "An organic compound can lie far above the hull and still keep, since its bonds change only over high barriers.", "The groups are judged by their atoms' distances, and leave out bonds to metals.", "A label such as C1 counts that element's sites, in the structure's order.", "The formation energy is relative to graphite, H₂ molecules, O₂ molecules, N₂ molecules and orthorhombic S₈.", "Our list of phases has no other structure of this formula, so none was compared.", "In a crystal of molecules, the gap in r²SCAN+rVV10 was typically 35 to 45% narrower than by G₀W₀ in our tests."], "values": {"formation_energy_eV_per_atom": -0.259, "energy_above_hull_meV_per_atom": 208, "cohesive_energy_eV_per_atom": 4.8, "band_gap_eV": 3.62, "gap_is_direct": false, "least_direct_gap_eV": 3.68, "density_g_per_cm3": 1.48, "volume_Å3_per_atom": 9.29, "magnetic_order": "none", "covalent_groups_of_non_metals_per_formula_unit": {"C13H15NO4S": 1}, "dimensions_of_bonding": 0, "is_polar": true, "nearest_neighbours_Å": {"H–N": 1.02, "C–H": 1.08, "C–O": 1.21, "C–N": 1.33, "C–C": 1.39, "C–S": 1.66}, "neighbours": {"C1": "3 C (1 at 1.39, 1 at 1.40 and 1 at 1.50 Å)", "C2, C4, C6 and C9": "1 H at 1.08 to 1.09 Å and 2 C at 1.39 to 1.40 Å (C–C–C 119 to 121°)", "C3": "1 H at 1.09 Å, 1 O at 1.48 Å and 2 C at 1.50 and 1.54 Å", "C5": "1 H at 1.09 Å, 1 N at 1.45 Å and 2 C at 1.52 and 1.54 Å", "C7": "2 O at 1.21 and 1.32 Å (126° apart) and 1 C at 1.52 Å", "C8": "1 O at 1.35 Å and 2 C at 1.40 Å", "C10": "1 N at 1.33 Å, 1 O at 1.34 Å (N–C–O 110°) and 1 S at 1.66 Å", "C11": "2 H at 1.09 Å (110° apart), 1 O at 1.46 Å and 1 C at 1.51 Å (O–C–C 108°)", "C12": "3 H (2 at 1.09 and 1 at 1.10 Å) and 1 O at 1.42 Å", "C13": "3 H at 1.09 Å and 1 C at 1.51 Å", "H1, H2, H3, H4, H5, H6, H8, H9, H10, H11, H12, H13, H14 and H15": "1 C at 1.08 to 1.10 Å", "H7": "1 N at 1.02 Å, facing 1 S at 2.54 Å (N–H···S 162°)", "O1": "1 C at 1.21 Å", "O2, O3 and O4": "2 C at 1.32 to 1.48 Å (110 to 118° apart)", "N": "1 H at 1.02 Å and 2 C at 1.33 and 1.45 Å (C–N–C 113°)", "S": "1 C at 1.66 Å"}, "lowest_mixture_of_other_formulas": [{"formula": "C", "share_of_atoms": 0.36}, {"formula": "H2O", "space_group": "R-3", "share_of_atoms": 0.353, "formation_energy_eV_per_atom": -1.067, "structure_is_from": "the Materials Project"}, {"formula": "(NH4)2S", "space_group": "Fm-3m", "share_of_atoms": 0.121, "formation_energy_eV_per_atom": -0.377, "structure_is_from": "OQMD"}, {"formula": "CH4", "space_group": "I-43m", "share_of_atoms": 0.11, "formation_energy_eV_per_atom": -0.258, "structure_is_from": "the Materials Project"}, {"formula": "(NH4)2S5", "space_group": "P2_1/c", "share_of_atoms": 0.055, "formation_energy_eV_per_atom": -0.3, "structure_is_from": "the Materials Project"}], "energy_above_that_mixture_meV_per_atom": 208}, "structure": {"cell": {"a": 10.844, "b": 5.072, "c": 11.662, "beta": 99.99}, "sites": [["C", "2a", 0.0359, 0, 0.2805], ["C", "2a", 0.0526, 0.881, 0.3902], ["C", "2a", 0.0752, 0.4397, 0.8119], ["C", "2a", 0.1198, 0.1903, 0.2563], ["C", "2a", 0.1318, 0.1618, 0.8091], ["C", "2a", 0.1533, 0.9557, 0.474], ["C", "2a", 0.1581, 0.0357, 0.9294], ["C", "2a", 0.2206, 0.2659, 0.3416], ["C", "2a", 0.2375, 0.1487, 0.4515], ["C", "2a", 0.2701, 0.4679, 0.7569], ["C", "2a", 0.318, 0.9064, 0.0873], ["C", "2a", 0.3966, 0.5447, 0.3952], ["C", "2a", 0.4014, 0.6802, 0.0666], ["H", "2a", 0.0118, 0.2325, 0.589], ["H", "2a", 0.0555, 0.4919, 0.8973], ["H", "2a", 0.0666, 0.0305, 0.7549], ["H", "2a", 0.1076, 0.2829, 0.1712], ["H", "2a", 0.1678, 0.8611, 0.5588], ["H", "2a", 0.2351, 0.8418, 0.1205], ["H", "2a", 0.3032, 0.0659, 0.7462], ["H", "2a", 0.3146, 0.2053, 0.5191], ["H", "2a", 0.3494, 0.5335, 0.009], ["H", "2a", 0.368, 0.0541, 0.1454], ["H", "2a", 0.3607, 0.6257, 0.4697], ["H", "2a", 0.4377, 0.5839, 0.1493], ["H", "2a", 0.4436, 0.6985, 0.3538], ["H", "2a", 0.4629, 0.3857, 0.4248], ["H", "2a", 0.4806, 0.7481, 0.0283], ["O", "2a", 0.0743, 0.9427, 0.9728], ["O", "2a", 0.1801, 0.6111, 0.7922], ["O", "2a", 0.2782, 0.0436, 0.9767], ["O", "2a", 0.2968, 0.4524, 0.3088], ["N", "2a", 0.2421, 0.2121, 0.7583], ["S", "2a", 0.3936, 0.6141, 0.718]], "relaxed_in": "r²SCAN+rVV10", "before_relaxation": {"source": "a measured one from the Crystallography Open Database", "space_group": "P2_1", "cell": {"a": 10.97, "b": 5.114, "c": 11.89, "beta": 100.45}, "sites": [["C", "2a", 0.0347, 0, 0.2795], ["C", "2a", 0.0506, 0.8841, 0.3878], ["C", "2a", 0.076, 0.4403, 0.8122], ["C", "2a", 0.1186, 0.1864, 0.2561], ["C", "2a", 0.1315, 0.1631, 0.8102], ["C", "2a", 0.1505, 0.9586, 0.4707], ["C", "2a", 0.1599, 0.0413, 0.9292], ["C", "2a", 0.2185, 0.262, 0.3403], ["C", "2a", 0.2347, 0.1483, 0.4487], ["C", "2a", 0.2673, 0.4667, 0.7565], ["C", "2a", 0.3203, 0.9165, 0.0841], ["C", "2a", 0.3946, 0.5383, 0.3921], ["C", "2a", 0.398, 0.6849, 0.0649], ["H", "2a", 0.0034, 0.2555, 0.5923], ["H", "2a", 0.0592, 0.4855, 0.8885], ["H", "2a", 0.0741, 0.0515, 0.7666], ["H", "2a", 0.1101, 0.2695, 0.1868], ["H", "2a", 0.1637, 0.8765, 0.548], ["H", "2a", 0.2499, 0.8745, 0.1153], ["H", "2a", 0.2903, 0.0975, 0.7481], ["H", "2a", 0.3038, 0.1925, 0.5074], ["H", "2a", 0.3525, 0.5675, 0.0186], ["H", "2a", 0.365, 0.0535, 0.1302], ["H", "2a", 0.3663, 0.6055, 0.4548], ["H", "2a", 0.4287, 0.6005, 0.1345], ["H", "2a", 0.4359, 0.6665, 0.366], ["H", "2a", 0.4523, 0.4005, 0.4165], ["H", "2a", 0.47, 0.7245, 0.04], ["O", "2a", 0.0782, 0.9523, 0.9733], ["O", "2a", 0.1793, 0.6101, 0.7926], ["O", "2a", 0.2797, 0.0494, 0.9743], ["O", "2a", 0.2947, 0.4461, 0.3073], ["N", "2a", 0.2401, 0.2128, 0.7593], ["S", "2a", 0.3875, 0.6109, 0.7153]]}}, "measured": ["Measured at 100 K: a = 10.970 Å, b = 5.114 Å, c = 11.890 Å and β = 100.45° (Journal of the American Chemical Society, 2008; COD 4108357). The relaxed volume is 3.7% smaller. In the measured cell, the relaxed fractional coordinates put every atom but H within 0.08 Å of its measured place, and every H within 0.25 Å. A measured place of H is often rough, above all where it was found with X-rays, which hardly see H and put it too near the atom that it is bonded to."], "notes_on_the_results": {"notes": ["DFT reaches this structure both by itself and after a learned potential has taken the relaxation's first steps. No distortion of lower symmetry was looked for, except any that an order of spins or orbitals brings, so the crystal may be unstable against one.", "The strongest bonds, judged by their lengths, form separate C₁₃H₁₅O₄NS groups, and the shortest contact between those is H–O at 2.25 Å. Between atoms other than H it is C–O at 2.72 Å.", "No moments survive from a start with parallel spins.", "The band gap is indirect, from a point near k = (0.47, 0.41, −0.01) to Γ. The least direct gap lies at the zone-boundary point k = (0.5, 0, −0.5). Here k is in the reciprocal axes of the conventional cell."]}, "run_times": {"relaxation_and_ground_state": ["The learned potential PET-MAD, first guess at the structure, which DFT may not use (68 atoms): 39 s on 4 vCPUs (Intel Xeon).", "r²SCAN+rVV10 single point, 2 runs (68 atoms, 16 k-points, spin-polarised): 22 to 27 s each on 16 vCPUs (Intel Xeon).", "r²SCAN+rVV10 relaxation, 3 runs (68 atoms): from 37 s (12 k-points, 12 steps) to 83 s (16 k-points, 15 steps) on 16 vCPUs (Intel Xeon), summing to 2.8 min.", "r²SCAN+rVV10 single point with band energies, 2 runs (68 atoms, 16 k-points): 48 s (bands at 47 k-points) and 60 s (bands at 43 k-points) on 16 vCPUs (Intel Xeon).", "Together these used 88 vCPU-minutes."]}}